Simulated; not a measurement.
{"formula": "La2ScSn", "space_group": "P4/mmm", "property": "magnetic ground state among collinear orders", "method": {"name": "r²SCAN", "program": "dft", "known_error": "On metals with no moment on V to Ni or in an f shell in our tests, it told rightly whether a magnet has a net moment or is an antiferromagnet in 4 of 7, gave moments to 7 of 18 that have no magnetic order, and made weak magnets' moments several times too large. Its competing phases and elements may have used any of our builds. Put on one zero, their energies agreed within 0.13 meV per atom in nine of ten, but about one magnetic run in fifty ended in another state."}, "notes": ["The moments are spins alone, and a site's is that within a sphere whose radius is about 0.4 of its atom's shortest bond.", "The values with spin–orbit coupling rest on a further run, with no atom moved and the spins started along c. All the others leave it out."], "caution": "Some of these results are doubtful; see the notes after them.", "structure": {"cell": {"a": 4.823, "c": 5.022}, "sites": [["La", "2e", 0, 0.5, 0.5], ["Sc", "1a", 0, 0, 0], ["Sn", "1c", 0.5, 0.5, 0]], "relaxed_in": "r²SCAN", "starting_structure": "a calculated one from the Alexandria database"}, "values": {"magnetic_order": "antiferromagnetic", "kind_of_order_is_decided_in_this_method": false, "net_moment_μB_per_formula_unit": 0.0, "site_moments_μB": {"Sc": [0.5, -0.5]}, "with_spin_orbit": {"sizes_of_spin_moments_μB": {"Sc": 0.51}}, "without_it_on_the_same_k_points": {"sizes_of_spin_moments_μB": {"Sc": 0.51}}, "list_of_orders": [{"order": "the ground state's order (spins opposed in all of the Sc–Sc pairs at 5.06 Å)", "energy_meV_per_magnetic_atom": -2.4}, {"order": "no moments", "energy_meV_per_magnetic_atom": 0}]}, "ground_state": {"method": "r²SCAN", "program": "dft", "energy_above_hull_meV_per_atom": 113}, "notes_on_the_results": {"notes": ["By their coarse meshes of k-points, the list's energies can be several meV off.", "The magnetic order is undecided, since the lowest states are too close to rank with confidence. The values are for one of them. Spins are parallel out to 4.82 Å, and opposed in all of the Sc–Sc pairs at 5.02 Å and in none at 6.82 Å. The spins form alternating (001) layers, 5.0 Å apart. DFT often gives a metal weak moments that the real one lacks, so this one's may not be real.", "This is the lowest state found from ten collinear starts. The list's distances and energies, per Sc, are from rougher runs with fewer k-points, on the structure relaxed from parallel spins. With the two compared states relaxed and with the full k-points, this state lies 2.0 meV per Sc below the state without moments."]}}